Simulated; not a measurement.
{"formula": "CdAl2Se4", "space_group": "I-4", "property": "dielectric response", "method": {"name": "r²SCAN perturbation theory for the field, and r²SCAN+rVV10 finite displacements for the vibrations, at 0 K", "program": "dft", "known_error": "In our tests against measurements, in r²SCAN, electronic permittivities of main-group and closed-shell compounds were typically 4% too high (65 crystals), and static ones under 20 were 4% off (85, mostly measured at room temperature)."}, "notes": ["The indices and the reflectance, at normal incidence, hold well below the gap and above the vibrations, and the polarisability is by Clausius and Mossotti's relation. A single permittivity is a mean over directions, and the single index and the reflectance follow from the mean electronic permittivity. The principal indices are listed lowest first, and the birefringence is their spread.", "Tensors have x along a and y in the plane of a and b, and a Born tensor is that of the atom at its site's listed position, with a row for each direction of the field. An element's sites are numbered in the structure's order.", "The listed frequencies are harmonic, at Γ and transverse, with each degenerate set given once. Stability away from Γ wasn't calculated.", "The static permittivity is for a cell that keeps its shape, so it leaves out any part from a piezoelectric strain.", "The remaining notes are on the crystal's structure and ground state.", "The gap in r²SCAN+rVV10 is typically 20 to 30% too narrow, by our tests."], "caution": "The crystal's structure or ground state is in some doubt; see the notes after the results.", "structure": {"cell": {"a": 5.774, "c": 10.72}, "sites": [["Cd", "2a", 0, 0, 0], ["Al", "2b", 0, 0, 0.5], ["Al", "2c", 0, 0.5, 0.25], ["Se", "8g", 0.2343, 0.228, 0.3623]], "relaxed_in": "r²SCAN+rVV10", "starting_structure": "a measured one from the Crystallography Open Database"}, "values": {"static_permittivity": 8.4, "electronic_permittivity": 5.61, "ionic_permittivity": 2.79, "refractive_index": 2.37, "principal_refractive_indices": [2.353, 2.375, 2.375], "birefringence": 0.022, "reflectance_below_the_gap": 0.165, "electronic_polarisability_Å3_per_formula_unit": 25.8, "static_permittivity_tensor": [[8.46, 0, 0], [0, 8.46, 0], [0, 0, 8.28]], "electronic_permittivity_tensor": [[5.64, 0, 0], [0, 5.64, 0], [0, 0, 5.54]], "born_charges_e": [{"site": "Cd", "mean": 2.21, "tensor": [[2.33, 0.23, 0], [-0.23, 2.33, 0], [0, 0, 1.97]]}, {"site": "Al1", "mean": 2.53, "tensor": [[2.57, -0.49, 0], [0.49, 2.57, 0], [0, 0, 2.44]]}, {"site": "Al2", "mean": 2.47, "tensor": [[2.32, 0.03, 0], [-0.03, 2.32, 0], [0, 0, 2.75]]}, {"site": "Se", "mean": -1.8, "tensor": [[-1.68, -0.31, -0.26], [-0.42, -1.93, 0.55], [-0.38, 0.52, -1.79]]}], "infrared_active_frequencies_cm-1": [67, 80, 123, 131, 177, 196, 313, 337, 372, 379], "permittivity_that_each_adds": [0.53, 0.08, 0.05, 0.1, 0.42, 0.2, 0.46, 0.51, 0.37, 0.08], "other_optical_frequencies_cm-1": [136, 183, 213], "highest_polar_longitudinal_frequency_cm-1": 400}, "ground_state": {"method": "r²SCAN+rVV10", "program": "dft", "energy_above_hull_meV_per_atom": 0, "magnetic_order": "none"}, "notes_on_the_results": {"notes": ["Of the 2.79 that the ions add to the mean permittivity, 0.53 comes from the vibration at 67 cm⁻¹ (kinetic energy 58% Se and 37% Cd), 0.51 from that at 337 cm⁻¹ (78% Al and 22% Se) and 0.46 from that at 313 cm⁻¹ (76% Al and 24% Se). The polar vibrations' mean frequency, weighted by what each adds and taken over inverse squares, is 128 cm⁻¹.", "The lowest optical vibration's kinetic energy is 58% Se and 37% Cd, and the highest one's 87% Al and 13% Se.", "The remaining notes are on the crystal's structure and ground state.", "Learned potentials relaxed some other structures of this formula and put them higher, and DFT didn't calculate them, so one may still be lower."]}, "run_times": {"this_property": ["r²SCAN+rVV10 finite-difference Γ-point phonons with their ground state (7 atoms, 5×5×5 k-mesh): 41 s on 16 vCPUs (AMD EPYC).", "r²SCAN DFPT permittivity and Born charges with their ground state (7 atoms, 5×5×5 k-mesh, further k-points of its own for the field's response): 24 s on 16 vCPUs (AMD EPYC).", "Together these used 17 vCPU-minutes."]}}